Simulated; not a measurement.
{"formula": "Cu3PS4", "space_group": "Pmn2_1", "property": "relaxed structure and ground state", "method": {"name": "r²SCAN+rVV10", "program": "dft", "in_general": "The crystal is relaxed with density functional theory in a plane-wave PAW code, using r²SCAN+rVV10, with spin. That is r²SCAN, a meta-GGA functional, with the nonlocal rVV10 term for dispersion forces. DFT starts from a learned potential's guess (PET-MAD or PET-OMat) where that lies near the starting structure, and from the starting structure too where the guess goes far. A few collinear magnetic orders are tried wherever a moment survives, and the relaxation keeps the starting symmetry unless such an order lowers it. All this is at 0 K, for perfectly ordered crystals, without zero-point energy, spin–orbit coupling or a Hubbard U."}, "structure": {"cell": {"a": 7.185, "b": 6.264, "c": 6.019}, "sites": [["Cu", "2a", 0, 0.1518, 0], ["Cu", "4b", 0.2469, 0.3246, 0.492], ["P", "2a", 0, 0.8256, 0.5028], ["S", "2a", 0, 0.1361, 0.6238], ["S", "2a", 0, 0.8216, 0.1575], ["S", "4b", 0.2379, 0.6674, 0.6186]], "relaxed_in": "r²SCAN+rVV10", "starting_structure": "a measured one from the Crystallography Open Database", "before_relaxation": {"space_group": "Pmn2_1", "cell": {"a": 7.282, "b": 6.339, "c": 6.075}, "sites": [["Cu", "2a", 0, 0.1475, 0], ["Cu", "4b", 0.2456, 0.3216, 0.489], ["P", "2a", 0, 0.8234, 0.5016], ["S", "2a", 0, 0.1281, 0.6193], ["S", "2a", 0, 0.8175, 0.1601], ["S", "4b", 0.233, 0.668, 0.6119]]}}, "values": {"volume_Å3_per_atom": 16.93, "density_g_per_cm3": 4.29, "formation_energy_eV_per_atom": -0.376, "cohesive_energy_eV_per_atom": 3.91, "band_gap_eV": 1.38, "least_direct_gap_eV": 1.47, "magnetic_order": "none"}, "measured": ["Measured at an unlisted temperature: a = 7.282 Å, b = 6.339 Å and c = 6.075 Å (Zeitschrift für Kristallographie 217, 51, 2002; COD 8104123). The relaxed volume is 3.4% smaller. In the measured cell, the relaxed fractional coordinates put every atom within 0.06 Å of its measured place."], "notes_on_the_results": {"notes": ["Relaxed Cu₃PS₄: space group Pmn2_1, 16 atoms in the primitive cell, 16.93 Å³ per atom, 4.29 g/cm³", "Neighbours: Cu1 has 4 S (1 at 2.27, 1 at 2.28 and 2 at 2.31 Å) [CuS₄ tetrahedron]. Cu2 has 4 S (1 at 2.25, 2 at 2.27 and 1 at 2.28 Å) [CuS₄ tetrahedron, angles 105 to 114°]. P has 4 S (2 at 2.08 and 2 at 2.10 Å). S1 has 1 P at 2.08 Å and 3 Cu at 2.27 Å. S2 has 1 P at 2.08 Å and 3 Cu (2 at 2.27 and 1 at 2.28 Å). S3 has 1 P at 2.10 Å and 3 Cu (1 at 2.25, 1 at 2.28 and 1 at 2.31 Å). The shortest Cu–Cu distance is 3.49 Å.", "Formation energy: −0.376 eV per atom, from fcc Cu (space group Fm-3m), black P (space group Cmce; measured enthalpies usually start from red P or else from white P, which lies higher) and orthorhombic S₈ (space group Fddd).", "Magnetism: no moments survive from a start with parallel spins.", "Band gap (r²SCAN+rVV10): 1.38 eV, indirect, from the zone-boundary point k = (0, 0.5, 0) to a point near k = (0, 0, 0.4). The least direct gap is 1.47 eV, at Γ. Here k is in the reciprocal axes of the conventional cell."]}, "run_times": {"this_calculation": ["r²SCAN+rVV10 single point, 2 runs (16 atoms): 21 s (150 k-points) and 46 s (36 k-points, spin-polarised) on 4 vCPUs.", "r²SCAN+rVV10 relaxation (16 atoms, 36 k-points, 5 steps): 29 s on 4 vCPUs (Intel Xeon Platinum 8259CL).", "r²SCAN+rVV10 single point with band energies (16 atoms, 36 k-points, bands at 72 k-points): 2.2 min on 4 vCPUs (AMD EPYC 7R43).", "r²SCAN+rVV10 single point with band energies (16 atoms, 36 k-points, bands at 32 k-points): 7 s on 16 vCPUs (AMD EPYC).", "Together these used 17 vCPU-minutes."]}}